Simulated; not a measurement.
{"fragment": "CHCHCCHCH", "formula": "C5H4", "face": "Cu(111)", "about": "Part of a network of reactions for the thermal atomic layer deposition of Cu on itself. The slab was cut from the crystal at rev-vdW-DF2's lattice (a = 3.608 Å), and is 6.2 Å thick, with its lowest 50% of atoms held. In rev-vdW-DF2's tests of this slab with Cl, CO and an adatom, a finer k-mesh than the energies' moved an energy of adsorption by up to 0.02 eV (1.4%), a wider cell (where the site was the same) by 0.03 eV (2.2%), and more held layers by 0.04 eV (3.0%), where the percentages are of those energies' mean size.", "method": "Plane-wave PAW DFT. rev-vdW-DF2 made the structures and vibrations, from starts that learned potentials proposed, and r²SCAN+rVV10, optB88-vdW and RPBE are single points on those structures. optB88-vdW is close kin to rev-vdW-DF2, so their agreement shows little, and RPBE has no dispersion, so it binds large fragments too weakly. A star marks what is adsorbed. Each fragment is alone in its cell on a clean face, where a film that grows is crowded and rough. Energies are electronic, with no zero-point energy unless they say so. The slab is Cu64, with its lowest 32 atoms held, in a cell of 0.90 nm² by 22.5 Å, with a dipole correction. Its k-mesh is 2×2 shifted for structures and 4×4 shifted for energies, which are extrapolated from a Gaussian smearing of 0.2 eV. Each energy had a search for lower electronic states. rev-vdW-DF2's also tested for a magnet, and the other methods have spin only where it found one. Free molecules and solids were relaxed in rev-vdW-DF2 too, in cells and meshes of their own, and each method has one cutoff for them and the slab. Atoms count as bonded within 1.22 times the sum of their covalent radii plus 0.1 Å, and hollows of different stacking aren't told apart. Wavenumbers are with the slab held still, so by the reduced mass the stretch of a bond to one of its atoms is too low, by up to about half where that atom is much the lighter.", "search": "The learned potential PET-MAD relaxed 112 starts, which were made by docking it at random sites. It then tried 96 changes to the lowest. Another learned potential relaxed 144 more starts. DFT relaxed 2 of the proposed structures.", "known_errors": ["Against 9 binding energies of H, O and small molecules on Ru, Rh and Ir, derived from measurements, the mean absolute error was 0.33 eV (29% of the mean size) in rev-vdW-DF2, 0.49 (43%) in r²SCAN+rVV10, 0.33 (29%) in optB88-vdW and 0.29 (25%) in RPBE. In rev-vdW-DF2, all of them were too strong. RPBE's error is mostly that of NH₃ and two alkanes, which it binds too weakly or not at all. In rev-vdW-DF2, 7 differences between them of over 0.2 eV (0.61 on average) were 25% off, and 100% had the right sign. So rev-vdW-DF2 missed our pass mark (0.2 eV and 25%, with differences under 50% off and 85% right in sign). Trends between faces are barely tested. No measured case had a halogen, a precursor or a large ligand, or was on Mo or a compound.", "A random 75 early fragments were searched again, about three times as hard and from another seed. In rev-vdW-DF2 that found a state over 0.1 eV lower (3% of a mean formation energy) in 6 of them, by at most 0.8 eV. The larger ones among them had had about 50 to 65 starts on PET-MAD, where later ones have 112."], "first_starts_that_became_something_else_on_PET-MAD": {"cyclo[CCHCHCHCH]*": 7, "cyclo[C(CHCH)CHCH]*": 6, "CHCHCCCH* + H*": 3, "cyclo[CCH(CH)CHCH]*": 2}, "formation_energy_eV": {"reaction": "5 CH4(g) → CHCHCCHCH* + 8 H2(g)", "rev-vdW-DF2": 7.17, "r²SCAN+rVV10": 7.39, "optB88-vdW": 7.22, "RPBE": 8.94, "range": "1.77 eV, 23% of their mean size (0.22 eV without RPBE)", "signs": "agree"}, "in_rev-vdW-DF2": {"bonded": "C to 3 Cu (×3); C to 1 Cu (×2)", "bonds_to_the_slab_Å": {"C1–Cu(s)": [1.99, 2.19, 2.21], "C3–Cu(s)": [2.23], "C5–Cu(s)": [1.95, 2.3, 2.33], "C6–Cu(s)": [2.23], "C8–Cu(s)": [1.98, 2.18, 2.24]}, "own_bonds_Å": {"C1–H2": 1.1, "C1–C3": 1.41, "C3–H4": 1.1, "C3–C5": 1.43, "C5–C6": 1.43, "C6–H7": 1.1, "C6–C8": 1.41, "C8–H9": 1.1}, "bader_charge_e": -1.14, "bader_charges_e": {"C1": -0.4, "H2": 0.02, "C3": -0.07, "H4": 0.03, "C5": -0.31, "C6": -0.07, "H7": 0.03, "C8": -0.39, "H9": 0.02}, "work_function_eV": {"clean": 5.02, "with_it": 4.47}, "d_band_centre_of_the_bonded_atoms_when_clean_eV": -2.44, "largest_move_of_a_slab_atom_Å": 0.14, "wavenumbers_cm-1": "126 176 202 241 307 337 361 371 446 519 610 711 747 885 916 1002 1087 1169 1190 1201 1232 1357 1367 2922 2926 2945 2948", "poses_and_their_eV_above_it_on_the_structures_mesh": [["C to 3 Cu (×3); C to 1 Cu (×2)", 0.0], ["C to 2 Cu; C to 1 Cu; C to 3 Cu", 0.35]], "structure_Å": "C1 0.00 0.00 1.57; H2 0.83 0.36 2.20; C3 -1.26 0.22 2.15; H4 -1.31 0.77 3.11; C5 -2.50 -0.20 1.56; C6 -3.74 0.20 2.15; H7 -3.69 0.74 3.11; C8 -5.00 -0.03 1.57; H9 -5.84 0.31 2.21; Cu(s) -1.24 1.03 0.08; Cu(s) 0.09 -1.32 0.09; Cu(s) 1.29 0.92 0.03; Cu(s) -3.82 1.03 0.08; Cu(s) -2.51 -1.35 -0.02; Cu(s) -6.34 0.93 0.04; Cu(s) -5.13 -1.32 0.08"}, "run_times": ["a search for a fragment's poses with the learned potential PET-MAD (73 atoms): 1,236 s on 16 vCPUs (Intel Xeon).", "relaxations with a learned potential, and not DFT (73 atoms): 25 s on one shared H100.", "rev-vdW-DF2 relaxation of a slab, 3 runs (64 to 73 atoms): 33 to 88 s each on 16 vCPUs (AMD EPYC).", "rev-vdW-DF2 single point on a slab, with a search for lower electronic states, 3 runs (64 to 73 atoms): 61 to 339 s each on 16 vCPUs (AMD EPYC, Intel Xeon).", "r²SCAN+rVV10 single point on a slab, with a search for lower electronic states, 2 runs (64 to 73 atoms): 156 to 340 s each on 16 vCPUs (AMD EPYC, Intel Xeon).", "optB88-vdW single point on a slab, with a search for lower electronic states, 2 runs (64 to 73 atoms): 51 to 128 s each on 16 vCPUs (AMD EPYC, Intel Xeon).", "RPBE single point on a slab, with a search for lower electronic states, 2 runs (64 to 73 atoms): 42 to 152 s each on 16 vCPUs (AMD EPYC, Intel Xeon).", "rev-vdW-DF2 force constants of an adsorbate by finite differences in the DFT code, 2 runs (73 atoms): 315 to 495 s each on 16 vCPUs (AMD EPYC)."]}